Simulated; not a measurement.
{"formula": "Ca6Bi3P", "space_group": "C2/m", "property": "refractive index and optical absorption", "method": {"name": "r²SCAN with spin–orbit coupling, by independent particles, with the shift that would give HSE06's gap without the coupling, and without excitons, local fields or phonons", "program": "dft", "known_error": "In our tests it missed 15 measured gaps of compounds of Tl, Pb or Bi by 0.4 eV on average, mostly too low, and eight refractive indices were 4% too high."}, "notes": ["Each transition is smeared by 0.1 eV, which limits how well an onset is placed.", "The remaining notes are on the crystal's structure and ground state.", "Without spin–orbit coupling, the gap in r²SCAN+rVV10 of a compound of Pb, Bi or Po can be far wider than the real one, as it is in PbTe and Bi₂Te₃.", "With spin–orbit coupling a gap in r²SCAN+rVV10 is usually too narrow, so it needn't be nearer the real one than the gap without."], "structure": {"cell": {"a": 13.547, "b": 7.699, "c": 7.938, "beta": 123.04}, "sites": [["Ca", "4i", 0.2648, 0, 0.1439], ["Ca", "8j", 0.0772, 0.2543, 0.3416], ["Bi", "2a", 0, 0, 0], ["Bi", "4i", 0.2449, 0, 0.7258], ["P", "2d", 0, 0.5, 0.5]], "relaxed_in": "r²SCAN+rVV10", "starting_structure": "a calculated one from the Alexandria database"}, "values": {"refractive_index_at_long_wavelengths": 3.15, "electronic_permittivity": 9.9, "refractive_index_at_589_nm": 4.0, "refractive_index_at_589_nm_by_polarisation": {"at 47° from a": 3.92, "along b": 3.98, "at 14° from c": 4.1}, "birefringence_at_long_wavelengths": 0.107, "birefringence_at_589_nm": 0.178, "abbe_number": null, "onset_of_direct_absorption_at_1_per_μm_eV": 1.03, "onset_above_band_gap_eV": 0.16, "onset_of_direct_absorption_at_10_per_μm_eV": 1.62, "direct_absorption_at_589_nm_per_μm": 28, "efficiency_of_an_ideal_solar_cell_0.5_μm_thick_by_direct_absorption_percent": 25.6}, "ground_state": {"method": "r²SCAN+rVV10", "program": "dft", "energy_above_hull_meV_per_atom": 111, "magnetic_order": "none"}, "notes_on_the_results": {"notes": ["Every transition is moved down by 0.02 eV, which without the coupling would make the least direct gap 1.23 eV, as in HSE06. The coupling narrows r²SCAN's least direct gap by 0.36 eV, to 0.89 eV, which the shift makes 0.87 eV. It narrows r²SCAN's band gap by 0.36 eV, and the same change turns the 1.23 eV in HSE06 into 0.87 eV.", "Some polarisation reaches 1 per μm at 0.97 eV, and at 1.18 eV all of them do, a spread of 0.20 eV. The first polarisation lies along b and the last perpendicular to the bc plane, 90° apart.", "Up to 8 eV, the mean ε₂, smoothed by 0.1 eV, has a peak of 15 at 2.6 eV.", "Light of 589 nm lies above the direct gap, so the index there is the real part of a complex one, which we haven't tested and which can change fast with the wavelength. The mean index doesn't rise from 656 nm to 486, where it is 3.90 and 3.54, so it has no Abbe number.", "Sunlight (AM1.5G) offers 52.1 mA/cm² above the band gap of 0.87 eV, of which a film 500 nm thick on a mirror, with no reflection at its front, absorbs 47.8. With only the radiative loss of a perfect absorber with that gap, a film's efficiency would be 25.6%.", "Without the coupling, by the same functional and shift, absorption would reach 1 per μm at 1.34 eV, which is 0.11 eV above its band gap of 1.23 eV; the spread between polarisations would be 0.20 eV; at 589 nm the absorption would be 15 per μm and the index 3.90; a film's efficiency would be 30.1%."]}, "run_times": {"this_property": ["r²SCAN single point, 2 runs (10 atoms): 7 s (3×3×3 k-mesh) and 17 s (120 k-points) on 4 vCPUs (AMD EPYC).", "r²SCAN single point with band energies (10 atoms, 3×3×3 k-mesh, bands at 80 k-points): 12 s on 16 vCPUs (AMD EPYC).", "r²SCAN single point with band energies, 2 runs (10 atoms, 3×3×3 k-mesh): 14 s (bands at 17 k-points) and 23 s (bands at 40 k-points) on 4 vCPUs (AMD EPYC).", "HSE06 single point with band energies (10 atoms, 48 k-points, bands at 6 k-points): 25 s on 16 vCPUs (AMD EPYC).", "r²SCAN+SOC single point with band energies (10 atoms, 3×3×3 k-mesh, with a search for the band edges over many further k-points): 14 s on 16 vCPUs (AMD EPYC).", "r²SCAN+SOC single point with independent-particle optics (10 atoms, 5×5×5 k-mesh, 10×10×10 k-mesh for the optics, 290 bands): 8.0 min on 16 vCPUs (AMD EPYC).", "r²SCAN single point with independent-particle optics (10 atoms, 5×5×5 k-mesh, 10×10×10 k-mesh for the optics, 145 bands): 62 s on 16 vCPUs (AMD EPYC).", "r²SCAN single point with independent-particle optics (10 atoms, 48 k-points, 145 bands, k·p interpolation between the k-points): 63 s on 4 vCPUs (AMD EPYC).", "Together these used 2.8 vCPU-hours."]}}